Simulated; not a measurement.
{"film": "amorphous Ge₂As₃Se₅", "guest": "Li", "method": "Plane-wave PAW DFT in our DFT code, at Γ, in fixed periodic cells with one added atom of the guest. Many starts were proposed by a learned potential, and r²SCAN found every structure here, with a cutoff of 330 eV, coarse grids and a held total spin. Energies are single points at those structures, with a free spin and the program's search for lower electronic states, in r²SCAN, r²SCAN+rVV10 and PBEsol at 570 eV, and in HSE06 and DD-PBE0 at 510 eV. (The cutoffs are smooth, and the program's warnings quote their upper ends, 10% higher.) Another method may prefer another site, spin or path than r²SCAN's. DD-PBE0 is PBE0 with 1/ε∞ of exact exchange, here 0.14. A full shell with a wide gap was tested for a magnetic state only in r²SCAN. There is no spin–orbit coupling, and no thermal or zero-point term. A cell's highest filled and lowest empty Kohn–Sham levels are given where they lie at the guest, shifted for its images, which can put them outside the gap.", "cells": "The film is modelled by 6 periodic cells, with no surface, which were chosen from 10 for a low energy and a wide gap. First a learned NEP potential quenched them from the melt at a median rate of about 0.5 K/ps under 0.3 GPa, and the learned PET-MAD-S 1.6 annealed those. r²SCAN, in an earlier build of our DFT code, then aged each by keeping whichever of over 100 local disturbances lowered it, and r²SCAN+rVV10 relaxed it to zero stress. This record uses 2 of them.", "check_against_measurements": "We found no measured energy of solution or charge level to check these against. In As₂Se₃, cells with Cu, Ag or Au are stablest at −1 at mid-gap, while tracers of all three drift as about +1 in the real glass. In HSE06, +1 lies under 0.1 eV higher (4% of the gap or less). The guest's Bader charge is nearly the same at both, so the glass holds the two further electrons. Ten ions' bonds in silica, two silicate glasses and As₂Se₃ were a mean of 3.7% from those in X-ray absorption, and mostly too long, which missed our mark of 3%. The measured ions have compensating charges nearby, which these lack, and six are in a glass of another composition.", "known_errors": "Cells scatter by a median 0.14 eV, and in 10 trials another seed's first search moved the stablest energy by a mean of 0.15 eV (each about 6% of a typical one), and at worst by 0.65 eV. In cells four times as large, 9 energies at charge +1 moved by a mean of 0.02 eV (about 1%), 16 at +2 by 0.10 eV (2%), and 10 at higher charges by 0.25 eV (5%), and at worst by 0.53 eV. About a tenth of charged sites have a potential that is centred away from the guest, and can be further off. VASP's r²SCAN, at the same structures, differed from 21 energies of solution by a mean of 0.04 eV (1.5%). A search twice as hard found a site over 0.1 eV lower for 16 of 81 charges, and ended that much higher for 3. Real films have rarer and deeper sites, and other defects, than a few small cells do, and their density may differ.", "film_alone": {"atoms_in_a_cell": {"As": 30, "Ge": 20, "Se": 50}, "density_g_per_cm3": 4.48, "r²SCAN_permittivity_at_Γ_as_a_median_of_three_cells": {"static": 9.21, "optical": 6.99}, "gap_at_Γ_eV": {"r²SCAN": 1.32, "r²SCAN+rVV10": 1.31, "PBEsol": 1.06, "HSE06": 1.78, "DD-PBE0": 1.85}, "flaws_summed_over_these_cells": {"As with 4 bonds": 1, "Ge with 3 bonds": 2, "Ge with 2 bonds": 2, "Se with 3 bonds": 3, "Se with 1 bonds": 2}}, "definitions": "An energy of solution is that of moving one atom from its own crystal (bcc Li, relaxed in each semilocal method on a dense mesh), or from the vacuum, to the lowest site found in a cell. Any electrons go to or from the middle of that method's gap. A real contact sets another Fermi level, and each eV higher adds the charge × 1 eV, so a negative energy needn't mean that the metal dissolves. A charge is the whole cell's, and needn't be the guest's oxidation state. Its images are corrected by Kumagai and Oba's scheme. Charges from 0 to +1 were tried. A learned potential relaxed over 100 starts in a cell, in its voids and its bonds, and at each charge r²SCAN relaxed the lowest few and some others. In cell 2 r²SCAN also started from low sites found there for Co. The guest replaces no atom, so a slow reaction with the film could end lower. A charge has values only if r²SCAN leaves no loose electron, hole or spin in the film in at least half of the cells, though the film's own bonds may take up or give a pair of electrons. A level under 0 or over the gap lies in a band. Two of the film's atoms count as bonded up to 0.33 Å over their covalent radii's sum, unless both are Si, Ge, B or P and they share two or more N, O or C neighbours. A bond is listed as broken or made only if their distance also changes by over 0.5 Å, and a metal's contacts with metals, Si or Ge aren't listed.", "stablest_charge_at_mid-gap": {"r²SCAN": "+1", "r²SCAN+rVV10": "+1", "PBEsol": "+1", "HSE06": "+1", "DD-PBE0": "+1"}, "its_mean_energy_of_solution_eV": {"from_its_crystal": {"r²SCAN": -1.65, "r²SCAN+rVV10": -1.7, "PBEsol": -1.52}, "from_the_free_atom": {"r²SCAN": -3.23, "r²SCAN+rVV10": -3.32, "PBEsol": -3.2, "HSE06": -3.23, "DD-PBE0": -3.12}}, "references'_moments_μB": {"the_free_atom": 1.0}, "mean_charge_levels_over_the_valence_edge_eV": {"r²SCAN": {"+1/0": 0.81}, "r²SCAN+rVV10": {"+1/0": 0.8}, "PBEsol": {"+1/0": 0.67}, "HSE06": {"+1/0": 1.18}, "DD-PBE0": {"+1/0": 1.14}}, "methods_agree_on": {"the_stablest_charge": true, "the_sign_from_its_crystal": true, "the_sign_from_the_free_atom": true}, "by_charge": {"0": {"mean_from_its_crystal_eV": {"r²SCAN": -1.5, "r²SCAN+rVV10": -1.55, "PBEsol": -1.38}, "mean_from_the_free_atom_eV": {"r²SCAN": -3.07, "r²SCAN+rVV10": -3.17, "PBEsol": -3.06, "HSE06": -2.94, "DD-PBE0": -2.9}, "r²SCAN_lowest_sites": {"cell 1": {"from_its_crystal_eV": -1.58, "film's_bonds_changed": {"broken": {"As–Se": 2, "As–As": 1, "Ge–Se": 2}, "made": {"As–Se": 3, "Ge–Se": 2}}, "neighbours_Å": "Se 2.51, Se 2.64, Se 2.66, Se 2.72, As 2.82", "guest's_Bader_charge_e": 0.89, "cell's_moment_μB": 1.0, "atoms_within_3.6_Å_of_the_guest_xyz": "Se 1.54 -0.04 -1.98; Se 0.80 0.73 2.41; Se -2.23 -1.03 1.02; Se 0.62 -2.65 0.14; As -1.32 2.49 0.01; Ge -0.88 -0.88 3.01"}, "cell 2": {"from_its_crystal_eV": -1.41, "film's_bonds_changed": {"broken": {"As–Se": 1, "Se–Se": 1}, "made": {"As–Se": 1}}, "neighbours_Å": "Se 2.67, Se 2.68, Se 2.71, Se 2.74, Se 2.87", "guest's_Bader_charge_e": 0.9, "cell's_moment_μB": 1.0, "guest's_Hirshfeld_moment_μB": 0.02, "atoms_within_3.6_Å_of_the_guest_xyz": "Se -1.19 -0.22 -2.38; Se 1.40 -2.14 -0.79; Se -1.40 -0.94 2.12; Se 2.10 0.97 1.45; Se -1.08 2.58 0.62; As 2.01 1.28 -2.59; As 0.26 -2.14 -2.80"}}}, "+1": {"mean_from_its_crystal_eV": {"r²SCAN": -1.65, "r²SCAN+rVV10": -1.7, "PBEsol": -1.52}, "mean_from_the_free_atom_eV": {"r²SCAN": -3.23, "r²SCAN+rVV10": -3.32, "PBEsol": -3.2, "HSE06": -3.23, "DD-PBE0": -3.12}, "r²SCAN_lowest_sites": {"cell 1": {"from_its_crystal_eV": -1.84, "charge_correction_in_that_eV": 0.12, "film's_bonds_changed": {"broken": {"As–Se": 2, "As–As": 1, "Ge–Se": 2}, "made": {"As–Se": 3, "Ge–Se": 2}}, "neighbours_Å": "Se 2.50, Se 2.64, Se 2.66, Se 2.72, As 2.81", "guest's_Bader_charge_e": 0.89, "cell's_moment_μB": 0, "atoms_within_3.6_Å_of_the_guest_xyz": "Se 1.57 -0.03 -1.95; Se 0.83 0.79 2.38; Se -2.20 -1.04 1.06; Se 0.65 -2.64 0.12; As -1.30 2.49 -0.01; Ge -0.81 -0.85 3.03"}, "cell 2": {"from_its_crystal_eV": -1.46, "charge_correction_in_that_eV": 0.12, "film's_bonds_changed": {"broken": {"As–Se": 1}, "made": {"As–Se": 1}}, "neighbours_Å": "Se 2.63, Se 2.63, Se 2.64, Se 2.71", "guest's_Bader_charge_e": 0.89, "cell's_moment_μB": 0, "atoms_within_3.6_Å_of_the_guest_xyz": "Se -0.90 2.41 0.55; Se -1.22 -1.24 1.98; Se -0.79 -0.59 -2.45; Se 2.27 0.70 1.31; Se 1.86 -2.50 -1.18"}}}}, "doubts": ["Some of these results are doubtful; see the notes after them."], "notes_on_the_results": {"doubts": ["At charge 0 in cell 1, in r²SCAN, r²SCAN+rVV10, PBEsol, HSE06 and DD-PBE0, much of the spin lies in the film, away from the guest.", "At charge 0 in cell 1, the guest binds to or undoes a flaw of the cell's own (As with 4 bonds, Se with 1 bonds, Se with 3 bonds), which may hold some of the charge, and may be rarer in a real film.", "At charge 0 in cell 1, the film ends 0.25 eV lower in r²SCAN once the guest is taken out again, and that gain isn't counted.", "At charge 0 in cell 2, in PBEsol, much of the spin lies in the film, away from the guest.", "At charge 0 in cell 2, the guest binds to or undoes a flaw of the cell's own (Se with 1 bonds, Se with 3 bonds), which may hold some of the charge, and may be rarer in a real film.", "At charge 0 in cell 2, the charge may only just stay at the guest, as it didn't in the search's first look, which can have been at another site.", "At charge 0 in cell 2, the film ends 0.20 eV lower in r²SCAN once the guest is taken out again, and that gain isn't counted.", "At charge +1 in cell 1, the guest binds to or undoes a flaw of the cell's own (As with 4 bonds, Se with 1 bonds, Se with 3 bonds), which may hold some of the charge, and may be rarer in a real film.", "At charge +1 in cell 1, the film ends 0.25 eV lower in r²SCAN once the guest is taken out again, and that gain isn't counted.", "At charge +1 in cell 2, the guest binds to or undoes a flaw of the cell's own (Se with 1 bonds, Se with 3 bonds), which may hold some of the charge, and may be rarer in a real film.", "At charge +1 in cell 2, the film ends 0.20 eV lower in r²SCAN once the guest is taken out again, and that gain isn't counted."]}, "run_times": ["the guest's starting places, by geometry alone, 2 runs: 8 s each on 4 vCPUs (AMD EPYC 9755).", "relaxations with a learned potential, and not DFT, 8 runs (101 atoms): 4 to 15 s each on one shared H100.", "relaxations at each charge, in r²SCAN at the searches' cutoff, in our DFT code, 2 runs (101 atoms): 70 to 92 s each on one H100.", "relaxations at each charge, in r²SCAN at the searches' cutoff, in our DFT code, 4 runs (101 atoms): 151 to 646 s each on 4 vCPUs (AMD EPYC 9755).", "single points in r²SCAN, then r²SCAN+rVV10, then PBEsol, with the search for lower states, in our DFT code, 6 runs (100 to 101 atoms): 223 to 1,830 s each on 8 vCPUs (AMD EPYC, AMD EPYC 9755, Intel Xeon).", "single points in HSE06, then DD-PBE0, with the search for lower states, in our DFT code, 2 runs (100 atoms): 1,172 to 3,849 s each on 16 vCPUs (AMD EPYC, Intel Xeon).", "relaxations of the film with the guest taken out, in r²SCAN at the searches' cutoff, in our DFT code, 2 runs (100 atoms): 450 to 625 s each on 4 vCPUs (AMD EPYC 9755).", "single points in r²SCAN, with the search for lower states, in our DFT code, 2 runs (100 atoms): 334 to 394 s each on 8 vCPUs (AMD EPYC 9755).", "single points in HSE06, then DD-PBE0, with the search for lower states, in our DFT code, 4 runs (101 atoms): 44 to 62 s each on one H100.", "the free atom in r²SCAN, in our DFT code (1 atoms): 29 s on 8 vCPUs (AMD EPYC).", "the free atom in r²SCAN+rVV10, in our DFT code (1 atoms): 35 s on 8 vCPUs (AMD EPYC).", "the free atom in PBEsol, in our DFT code (1 atoms): 17 s on 8 vCPUs (AMD EPYC).", "the free atom in HSE06, in our DFT code (1 atoms): 22 s on 8 vCPUs (AMD EPYC).", "the free atom in DD-PBE0, in our DFT code (1 atoms): 46 s on 8 vCPUs (AMD EPYC 9755).", "the guest's own crystal, relaxed in r²SCAN, in our DFT code (1 atoms): 8 s on 8 vCPUs (AMD EPYC).", "the guest's own crystal, relaxed in r²SCAN+rVV10, in our DFT code (1 atoms): 10 s on 8 vCPUs (AMD EPYC).", "the guest's own crystal, relaxed in PBEsol, in our DFT code (1 atoms): 7 s on 8 vCPUs (AMD EPYC)."]}